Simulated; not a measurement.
{"formula": "RbHfF5", "space_group": "Cmce", "property": "doping limits", "method": {"name": "r²SCAN supercells of the charged native defects, at one k-point, corrected for their size, and set against HSE06's band edges", "program": "VASP 6.6.1, with our DFT code for the band edges and the permittivity, and pydefect 0.10.1 for the correction", "known_error": "Where two crystals' limits differed by 0.75 eV or more, the one with the lower value had reached the higher measured carrier density in 26 of 26 p-type pairs, mostly against three oxides, and 36 of 47 n-type ones, and in wide gaps the limits can be too hopeful by 0.7 eV or more."}, "notes": ["The limits are from vacancies of Rb, Hf and F; interstitial Rb, Hf and F; the antisites F on Rb, F on Hf, Rb on F, Hf on F and Hf on Rb. Of the sites of F, only three were calculated. Net charges are in brackets, with any spin. With its electrons paired, each is taken at its usual charges, or, if it has none, at growing charges of both signs, up to one that is too great for it, and beyond 4 only as far as its ions' full charges lead. Unpaired electrons are tried where one of those states has a level for them. A listed state needn't be the defect's stable one anywhere in the gap, and at a high charge may include carriers that the host traps beside it. The supercell has 84 atoms, and its images lie 11.1 Å apart. There, at one mean-value k-point, away from Γ, VASP relaxed 88 defect structures with PBEsol, and then, with r²SCAN, each defect's best at each charge that it held. A relaxation stops, often at its first step in the second functional, once it is predicted to gain under 4 meV more in the first or 8 meV in the second, and that gain is counted. One that runs out of steps may have up to 50 meV left. The size correction (after Kumagai and Oba) uses a static permittivity of 6.3 to 9.2 by axis.", "A limit is the Fermi level at which the first of these native defects costs nothing, and says nothing of whether a dopant dissolves or is shallow. The growth may be as rich in F as the element is at 0 K, and isn't limited by the hot gas.", "The remaining notes are on the crystal's structure and ground state.", "The gap of a halide in r²SCAN is typically 25 to 35% too narrow, by our tests."], "values": {"host_band_gap_eV": 9.11, "p_type_limit_above_valence_band_eV": null, "n_type_limit_below_conduction_band_eV": 1.34, "growth_for_these_limits": "the best for each doping", "are_only_lower_bounds": true}, "structure": {"cell": {"a": 13.326, "b": 7.921, "c": 7.917}, "sites": [["Rb", "8d", 0.2033, 0, 0], ["Hf", "8f", 0, 0.1621, 0.3385], ["F", "8d", 0.4121, 0, 0], ["F", "8f", 0, 0.063, 0.7907], ["F", "8f", 0, 0.2096, 0.0643], ["F", "16g", 0.1443, 0.2142, 0.2895]], "relaxed_in": "r²SCAN", "starting_structure": "a measured one from the Crystallography Open Database"}, "ground_state": {"method": "r²SCAN", "program": "our DFT code", "energy_above_hull_meV_per_atom": 0, "magnetic_order": "none"}, "notes_on_the_results": {"notes": ["Aligned by the mean electrostatic potential, HSE06's valence-band top lies 1.06 eV below r²SCAN's, and its conduction-band bottom 0.60 eV above r²SCAN's, whose gap is 7.46 eV with the supercell's settings. These values leave out spin–orbit coupling, which narrows the ground state's gap by 0.03 eV. HSE06 can make a gap this wide too narrow, and both limits too hopeful. In our tests the limits were up to 0.7 eV too hopeful in main-group oxides and nitrides, and the gaps fell shortest in salts, while those of titanates and a tantalate were about right. The chemical potentials are bounded by the crystal's competing phases, calculated in our DFT code with r²SCAN at 0 K. Any lower form of its own formula is ignored.", "p-type limit: not settled, since a calculation gave no energy for interstitial Hf (4+), which might pin first. The structures that did settle put it at 1.17 eV or more, counted from the valence-band top into the gap. With the Fermi level at that value, the F vacancy (+) costs nothing. This is with chemical potentials, counted from the elements at 0 K, of −6.29 eV for Rb, −20.72 eV for Hf and 0.00 eV for F, in equilibrium with F₂ and solid Rb₂HfF₆ from the Materials Project.", "In that growth, with the Fermi level at the valence-band top, the formation energies, in the order in which the donors would pin it, are −1.17 eV for the F vacancy (+), −1.37 eV for Hf on Rb (3+), −0.64 eV for Rb on F (2+), −0.26 eV for interstitial F (+), 0.51 eV for interstitial Rb (+), 1.49 eV for F on Hf (2+, spin 1/2), 1.32 eV for F on Rb (+, spin 1/2), 6.69 eV for Hf on F (4+, spin 1/2), 6.10 eV for Hf on Rb (2+, spin 1/2), 12.72 eV for Hf on F (3+), 6.61 eV for Rb on F (+, spin 1/2), 18.29 eV for Hf on F (2+, spin 1/2) and 24.71 eV for Hf on F (+). For a lower form of Hf on F (3+) there is only a rough estimate from PBEsol, by which it would pin the Fermi level later. Around the F vacancy (+), one F atom nearby moves 1.9 Å, into the empty site (so that the vacancy is then on that atom's site), and then has 1 Hf at 1.97 Å and 1 Rb at 2.82 Å.", "n-type limit: 1.34 eV, counted from the conduction-band bottom into the gap. With the Fermi level there, the Rb vacancy (−) costs nothing. This is in the growth that favours n-type doping most, with chemical potentials, counted from the elements at 0 K, of −1.12 eV for Rb, 0.00 eV for Hf and −5.18 eV for F, in equilibrium with elemental Hf and solid Rb₂HfF₆ from the Materials Project.", "In that growth, with the Fermi level at the conduction-band bottom, the formation energies, in the order in which the acceptors would pin it, are −1.34 eV for the Rb vacancy (−), −1.39 eV for F on Rb (2−), −0.35 eV for interstitial F (−), 0.33 eV for the Hf vacancy (4−), 0.24 eV for the F vacancy (−), 4.73 eV for the Hf vacancy (3−, spin 1/2), 5.93 eV for Hf on F (3−), 5.36 eV for Hf on F (2−, spin 1/2), 10.08 eV for F on Hf (3−), 4.39 eV for F on Rb (−, spin 1/2), 5.64 eV for Hf on F (−) and 21.45 eV for F on Hf (−). Where a defect costs more at a greater charge, by these energies it never takes that charge with the Fermi level in the gap. For F on Hf (2−) and a lower form of Hf on F (3−) there is only a rough estimate from PBEsol, by which each would pin the Fermi level later. Around the Rb vacancy (−), its 11 nearest F (at first 2.78 to 3.22 Å away) move about 0.1 Å outwards.", "F on Rb (2+), F on Hf (3+), Rb on F (4+), Rb on F (3+) and Hf on Rb (4+) are left out, since each doesn't hold that charge here, and takes electrons from the valence band or from distant atoms. F on Rb (4−), F on Rb (3−), Rb on F (2−) and Rb on F (−) are left out, since each doesn't hold that charge here, and gives electrons to the conduction band or to distant atoms. F on Hf (+), Hf on F (5+), F on Hf (5−) and F on Hf (4−) are left out, since each gave no energy, so a limit may in truth lie deeper in the gap. Whether a defect holds a charge was tested only in PBEsol or r²SCAN, so a state that is left out might be held with the Fermi level between r²SCAN's band edge and HSE06's. One of the runs for each of F on Hf (3+), F on Hf (−) and F on Hf (2−) gave no usable energy, so a cheaper form may have been missed. A hole or an electron in a wide orbital that is made of a band's own states is taken to move with that band's edge from r²SCAN to HSE06. The formation energies above include that change, which is 1.06 eV for F on Rb (+, spin 1/2).", "The remaining notes are on the crystal's structure and ground state.", "The crystal's relaxation began in space group P2_1/c with 28 atoms in the primitive cell, and ended within 0.03 Å of the higher symmetry of space group Cmce."]}, "run_times": {"this_property": ["Our DFT code, r²SCAN single point (28 atoms, 3×3×3 k-mesh): 22 s on 4 vCPUs (Intel Xeon).", "Our DFT code, r²SCAN single point (28 atoms, 90 k-points): 8 s on 16 vCPUs (AMD EPYC).", "Our DFT code, HSE06 single point with band energies (28 atoms, 20 k-points, bands at 3 k-points): 3.7 min on 16 vCPUs (AMD EPYC).", "Our DFT code, r²SCAN single point with band energies (28 atoms, 48 k-points, bands at 4 k-points): 14 s on 16 vCPUs (Intel Xeon).", "Our DFT code, r²SCAN DFPT Γ-point phonons, permittivity and Born charges with their ground state (28 atoms, 3×3×3 k-mesh, further k-points of its own for the field's response): 77 s on 16 vCPUs (AMD EPYC).", "pydefect, finite-size charge corrections, 100 runs: 2 to 6 s each on 4 vCPUs, summing to 4.9 min.", "Its runs, timed or not, include those on the perfect crystal, and any on an element, but not those behind its hull of competing phases."]}}